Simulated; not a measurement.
{"material": "amorphous Co₆₃Nb₂₀Ta₁₀Fe₇", "nominal_atomic_percent": {"Co": 63.0, "Fe": 7.0, "Nb": 20.0, "Ta": 10.0}, "how_its_cells_were_made": "The learned potential PET-OMat-S 1.0 cooled 4 melts of about 100 atoms (starting temperature 1900 to 2100 K) at 15 to 16 K/ps, with its pressure corrected to DFT's, to 45% of their starting temperature, and then to 300 K in a few ps. VASP, in r²SCAN at one k-point, with collinear spin from a ferromagnetic start, then relaxed each glass's atoms and volume at 0 K. So fast a quench leaves more disorder than a real glass has, and the composition may really crystallise or unmix.", "cell": "Number 1 of 4. One cell's values scatter about the glass's.", "atoms_in_the_cell": {"Co": 62, "Fe": 7, "Nb": 20, "Ta": 10}, "structure": {"method": "A learned potential's quench, relaxed in r²SCAN by VASP.", "cubic_cell_side_angstrom": 10.874, "positions_angstrom": {"Co": [[1.35, 2.19, 5.28], [7.16, 6.88, 1.72], [8.22, 6.68, 6.54], [6.13, 3.61, 3.65], [8.6, 10.59, 2.18], [5.46, 6.85, 0.27], [1.11, 7.23, 1.66], [3.31, 8.03, 0.25], [2.69, 6.19, 9.44], [9.43, 5.89, 4.34], [4.23, 0.53, 7.17], [8.62, 2.22, 3.35], [3.25, 6.75, 5.4], [9.48, 1.81, 5.62], [5.47, 5.34, 5.18], [7.56, 1.45, 9.54], [5.47, 9.04, 10.27], [8.8, 5.06, 8.35], [7.53, 10.01, 9.22], [3.91, 0.16, 2.89], [0.35, 9.23, 3.61], [4.6, 7.34, 8.8], [2.85, 1.32, 9.29], [10.46, 5.53, 2.2], [10.58, 3.03, 1.65], [9.61, 9.1, 9.6], [5.58, 7.15, 6.66], [7.07, 9.04, 3.25], [0.48, 1.88, 9.28], [5.97, 4.34, 1.01], [1.89, 2.95, 0.6], [5.9, 2.09, 0.29], [3.04, 2.76, 6.91], [2.09, 2.08, 2.84], [1.66, 4.56, 2.39], [10.72, 10.65, 5.67], [7.45, 5.72, 10.52], [0.89, 10.42, 9.75], [1.47, 8.88, 5.66], [4.26, 2.88, 2.25], [7.08, 8.71, 5.85], [10.03, 8.07, 5.6], [6.96, 1.76, 4.99], [5.59, 9.3, 7.74], [5.04, 7.73, 4.34], [0.37, 9.29, 7.72], [8.08, 2.26, 1.06], [0.83, 5.15, 0.16], [7.95, 2.81, 7.64], [5.07, 5.11, 9.62], [10.53, 9.32, 1.04], [8.81, 9.32, 7.2], [6.79, 10.8, 0.5], [7.19, 3.68, 9.81], [0.32, 5.5, 8.73], [4.01, 3.22, 10.71], [3.06, 8.94, 4.0], [1.14, 0.86, 0.7], [5.22, 5.74, 2.74], [1.64, 4.74, 6.18], [6.53, 5.05, 7.69], [2.02, 0.08, 4.44]], "Fe": [[10.39, 5.67, 6.39], [9.9, 7.35, 8.12], [7.92, 8.76, 0.5], [5.35, 0.29, 9.36], [3.63, 9.02, 6.49], [5.58, 3.23, 6.18], [3.21, 7.02, 2.72]], "Nb": [[10.72, 3.28, 7.24], [9.39, 7.89, 2.74], [8.08, 4.1, 5.53], [5.09, 8.91, 1.95], [7.23, 7.47, 8.82], [10.77, 3.73, 4.13], [1.02, 6.63, 4.24], [3.38, 5.36, 0.83], [3.87, 0.69, 0.59], [6.84, 0.57, 7.1], [7.24, 6.72, 4.23], [8.32, 4.6, 2.26], [3.18, 9.53, 9.07], [6.29, 1.03, 2.71], [9.8, 3.54, 10.18], [3.98, 5.14, 7.24], [10.75, 0.79, 3.01], [9.56, 6.6, 0.03], [2.17, 3.84, 9.07], [1.76, 7.14, 7.36]], "Ta": [[5.12, 2.7, 8.58], [1.72, 0.55, 7.15], [4.06, 1.77, 4.79], [3.23, 4.42, 4.24], [1.0, 7.88, 10.1], [9.65, 0.62, 8.02], [2.04, 9.61, 1.73], [5.32, 10.16, 4.89], [8.43, 10.53, 4.67], [9.56, 0.53, 0.05]]}}, "density": {"method": "The volume that VASP's r²SCAN gave after the learned potential's quench.", "known_error": "Against 31 measured amorphous metals it was 3% high on average, and its root-mean-square error in a change was 9%.", "g_per_cm3": 9.96}}